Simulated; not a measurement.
{"series": "Crystals in Fm-3m with 2 Pd, 1 Sn and 1 X in the primitive cell: Hall coefficients", "what_changes": "the element X, and at times its site or the structure's type", "about": "These values are gathered from the members' own records, and the series may have further members that aren't given here. A pair of members is compared in the methods that have both. The methods disagree on it if two put it in opposite orders, each by more than any stated margin, and it's otherwise too close to tell if one is within that margin. Signs are counted likewise. A percentage is null where the mean size is within the margin. Agreement between methods doesn't show that they're right.", "quantities": [{"quantity": "the mean weak-field Hall coefficient at 295 K, for equal mean free paths, in 1e-10 m³/C", "methods_and_checks": ["Plane-wave PAW DFT, on perfect crystals at zero pressure, some of which may really be disordered, or stable only at another pressure or temperature. The main method is r²SCAN. Every method takes the main one's 0 K lattice. The transport is semiclassical, and the scattering isn't calculated: all states are assumed to have equal paths. The mean is a third of the Hall tensor's trace, and is negative for electrons. Our Hall coefficients missed their lab check, which was fixed beforehand for equal paths. In 15 nonmagnetic compounds at room temperature, two of them silicides and none an aluminide, the main method's differed from the measured ones by a median 59%, with one sign wrong, and 5 of 14 elements' signs were wrong too. For equal times the compounds' differed by 57%, with no sign wrong. With the phonons' own scattering they differed by 39%, with no sign wrong, in the 14 that gave a value. Most of the measurements are of films or were read off figures, and three doubtful ones were left out. Other studies of three of our worst misses, which we looked for only afterwards, differ from those used by up to tenfold and lie nearer to ours, so these figures may overstate our errors up to twofold."], "members": [{"member": "LiPd2Sn (Fm-3m)", "note": "Its lattice has imaginary harmonic phonons at 295 K in PBEsol, of up to 0.58i meV. Whether the real crystal keeps this structure wasn't calculated. In PBEsol the program warned that its phonons hadn't converged with their meshes. In r²SCAN its bands' parts of the mean Hall coefficient for equal paths nearly cancel, so unequal scattering could change even its sign.", "r²SCAN": 0.056, "PBEsol": 0.051, "LAK": 0.075, "HSE06": 0.061, "r²SCAN with spin–orbit coupling": 0.055}, {"member": "ScPd2Sn (Fm-3m)", "r²SCAN": 3.83, "PBEsol": 3.92, "LAK": 3.78, "HSE06": 3.57, "r²SCAN with spin–orbit coupling": 3.77}, {"member": "YPd2Sn (Fm-3m)", "note": "Its lattice has imaginary harmonic phonons at 295 K in r²SCAN and PBEsol, of up to 1.7i meV. Whether the real crystal keeps this structure wasn't calculated. In r²SCAN the program warned that its phonons hadn't converged with their meshes.", "r²SCAN": 3.56, "PBEsol": 3.11, "LAK": 3.79, "HSE06": 3.58, "r²SCAN with spin–orbit coupling": 3.58}, {"member": "LuPd2Sn (Fm-3m)", "r²SCAN": 3.42, "PBEsol": 3.43, "LAK": 3.48, "HSE06": 3.35, "r²SCAN with spin–orbit coupling": 3.45}], "agreement": {"margin": 0.05, "all methods": {"on_each_member's_sign": {"agree": 4, "disagree": 0}, "on_each_pair's_order": {"agree": 4, "disagree": 1, "too_close_to_tell": 1}}, "PBEsol against r²SCAN": {"on_each_member's_sign": {"agree": 4, "disagree": 0}, "on_each_pair's_order": {"agree": 5, "disagree": 1}, "mean_difference": -0.0888, "mean_absolute_difference_as_percent_of_the_mean_size": 5.1, "mean_absolute_difference_in_changes_between_members_as_percent_of_their_mean_size": 14.3}, "LAK against r²SCAN": {"on_each_member's_sign": {"agree": 4, "disagree": 0}, "on_each_pair's_order": {"agree": 5, "disagree": 0, "too_close_to_tell": 1}, "mean_difference": 0.0647, "mean_absolute_difference_as_percent_of_the_mean_size": 3.3, "mean_absolute_difference_in_changes_between_members_as_percent_of_their_mean_size": 7.7}, "HSE06 against r²SCAN": {"on_each_member's_sign": {"agree": 4, "disagree": 0}, "on_each_pair's_order": {"agree": 5, "disagree": 0, "too_close_to_tell": 1}, "mean_difference": -0.0763, "mean_absolute_difference_as_percent_of_the_mean_size": 3.3, "mean_absolute_difference_in_changes_between_members_as_percent_of_their_mean_size": 8.0}, "r²SCAN with spin–orbit coupling against r²SCAN": {"on_each_member's_sign": {"agree": 4, "disagree": 0}, "on_each_pair's_order": {"agree": 6, "disagree": 0}, "mean_difference": -0.00275, "mean_absolute_difference_as_percent_of_the_mean_size": 1.0, "mean_absolute_difference_in_changes_between_members_as_percent_of_their_mean_size": 2.5}}}, {"quantity": "the mean weak-field Hall coefficient at 295 K, for equal relaxation times, in 1e-10 m³/C", "methods_and_checks": ["Plane-wave PAW DFT, on perfect crystals at zero pressure, some of which may really be disordered, or stable only at another pressure or temperature. The main method is r²SCAN. Every method takes the main one's 0 K lattice. The transport is semiclassical, and the scattering isn't calculated: all states are assumed to have equal times. The mean is a third of the Hall tensor's trace, and is negative for electrons. Our Hall coefficients missed their lab check, which was fixed beforehand for equal paths. In 15 nonmagnetic compounds at room temperature, two of them silicides and none an aluminide, the main method's differed from the measured ones by a median 59%, with one sign wrong, and 5 of 14 elements' signs were wrong too. For equal times the compounds' differed by 57%, with no sign wrong. With the phonons' own scattering they differed by 39%, with no sign wrong, in the 14 that gave a value. Most of the measurements are of films or were read off figures, and three doubtful ones were left out. Other studies of three of our worst misses, which we looked for only afterwards, differ from those used by up to tenfold and lie nearer to ours, so these figures may overstate our errors up to twofold."], "members": [{"member": "LiPd2Sn (Fm-3m)", "note": "Its lattice has imaginary harmonic phonons at 295 K in PBEsol, of up to 0.58i meV. Whether the real crystal keeps this structure wasn't calculated. In PBEsol the program warned that its phonons hadn't converged with their meshes. In r²SCAN its bands' parts of the mean Hall coefficient for equal paths nearly cancel, so unequal scattering could change even its sign.", "r²SCAN": 0.232, "PBEsol": 0.248, "LAK": 0.261, "HSE06": 0.22, "r²SCAN with spin–orbit coupling": 0.24}, {"member": "ScPd2Sn (Fm-3m)", "r²SCAN": 3.63, "PBEsol": 3.83, "LAK": 3.53, "HSE06": 3.11, "r²SCAN with spin–orbit coupling": 3.52}, {"member": "YPd2Sn (Fm-3m)", "note": "Its lattice has imaginary harmonic phonons at 295 K in r²SCAN and PBEsol, of up to 1.7i meV. Whether the real crystal keeps this structure wasn't calculated. In r²SCAN the program warned that its phonons hadn't converged with their meshes.", "r²SCAN": 4.01, "PBEsol": 4.15, "LAK": 3.97, "HSE06": 3.46, "r²SCAN with spin–orbit coupling": 3.9}, {"member": "LuPd2Sn (Fm-3m)", "r²SCAN": 3.39, "PBEsol": 3.59, "LAK": 3.26, "HSE06": 2.96, "r²SCAN with spin–orbit coupling": 3.42}], "agreement": {"margin": 0.05, "all methods": {"on_each_member's_sign": {"agree": 4, "disagree": 0}, "on_each_pair's_order": {"agree": 6, "disagree": 0}}, "PBEsol against r²SCAN": {"on_each_member's_sign": {"agree": 4, "disagree": 0}, "on_each_pair's_order": {"agree": 6, "disagree": 0}, "mean_difference": 0.139, "mean_absolute_difference_as_percent_of_the_mean_size": 4.9, "mean_absolute_difference_in_changes_between_members_as_percent_of_their_mean_size": 5.3}, "LAK against r²SCAN": {"on_each_member's_sign": {"agree": 4, "disagree": 0}, "on_each_pair's_order": {"agree": 6, "disagree": 0}, "mean_difference": -0.0603, "mean_absolute_difference_as_percent_of_the_mean_size": 2.7, "mean_absolute_difference_in_changes_between_members_as_percent_of_their_mean_size": 4.6}, "HSE06 against r²SCAN": {"on_each_member's_sign": {"agree": 4, "disagree": 0}, "on_each_pair's_order": {"agree": 6, "disagree": 0}, "mean_difference": -0.378, "mean_absolute_difference_as_percent_of_the_mean_size": 13.4, "mean_absolute_difference_in_changes_between_members_as_percent_of_their_mean_size": 14.7}, "r²SCAN with spin–orbit coupling against r²SCAN": {"on_each_member's_sign": {"agree": 4, "disagree": 0}, "on_each_pair's_order": {"agree": 6, "disagree": 0}, "mean_difference": -0.0455, "mean_absolute_difference_as_percent_of_the_mean_size": 2.3, "mean_absolute_difference_in_changes_between_members_as_percent_of_their_mean_size": 4.6}}}, {"quantity": "the mean weak-field Hall coefficient at 295 K, for the phonons' own scattering, in 1e-10 m³/C", "methods_and_checks": ["Plane-wave PAW DFT, on perfect crystals at zero pressure, some of which may really be disordered, or stable only at another pressure or temperature. The main method is r²SCAN. The linearised Boltzmann equation was solved at 295 K, at each functional's own 0 K lattice and without spin–orbit coupling, with harmonic phonons and their couplings from density-functional perturbation theory. It leaves out thermal expansion, anharmonicity, defects and all other scattering. The mean is a third of the Hall tensor's trace, and is negative for electrons. Our Hall coefficients missed their lab check, which was fixed beforehand for equal paths. In 15 nonmagnetic compounds at room temperature, two of them silicides and none an aluminide, the main method's differed from the measured ones by a median 59%, with one sign wrong, and 5 of 14 elements' signs were wrong too. For equal times the compounds' differed by 57%, with no sign wrong. With the phonons' own scattering they differed by 39%, with no sign wrong, in the 14 that gave a value. Most of the measurements are of films or were read off figures, and three doubtful ones were left out. Other studies of three of our worst misses, which we looked for only afterwards, differ from those used by up to tenfold and lie nearer to ours, so these figures may overstate our errors up to twofold."], "members": [{"member": "LiPd2Sn (Fm-3m)", "note": "Its lattice has imaginary harmonic phonons at 295 K in PBEsol, of up to 0.58i meV. Whether the real crystal keeps this structure wasn't calculated. In PBEsol the program warned that its phonons hadn't converged with their meshes. In r²SCAN the program warned that its phonons hadn't converged with their meshes. There's no value in PBEsol.", "r²SCAN": 0.559, "RPBE": 0.383}, {"member": "ScPd2Sn (Fm-3m)", "r²SCAN": 8.73, "PBEsol": 11.1, "RPBE": 7.33}, {"member": "YPd2Sn (Fm-3m)", "note": "Its lattice has imaginary harmonic phonons at 295 K in r²SCAN and PBEsol, of up to 1.7i meV. Whether the real crystal keeps this structure wasn't calculated. In r²SCAN the program warned that its phonons hadn't converged with their meshes. There's no value in r²SCAN and PBEsol.", "RPBE": 6.72}, {"member": "LuPd2Sn (Fm-3m)", "r²SCAN": 5.93, "PBEsol": 7.01, "RPBE": 4.39}], "agreement": {"margin": 0.05, "all methods": {"on_each_member's_sign": {"agree": 3, "disagree": 0}, "on_each_pair's_order": {"agree": 3, "disagree": 0}}, "r²SCAN against RPBE": {"on_each_member's_sign": {"agree": 3, "disagree": 0}, "on_each_pair's_order": {"agree": 3, "disagree": 0}, "mean_difference": 1.04, "mean_absolute_difference_as_percent_of_the_mean_size": 25.7, "mean_absolute_difference_in_changes_between_members_as_percent_of_their_mean_size": 19.6}, "PBEsol against RPBE": {"on_each_member's_sign": {"agree": 2, "disagree": 0}, "on_each_pair's_order": {"agree": 1, "disagree": 0}, "mean_difference": 3.19, "mean_absolute_difference_as_percent_of_the_mean_size": 54.5, "mean_absolute_difference_in_changes_between_members_as_percent_of_their_mean_size": 39.1}}}, {"quantity": "the transverse magnetoresistance at 295 K, in 10 T and for a path of 10 nm, in %", "methods_and_checks": ["Plane-wave PAW DFT, on perfect crystals at zero pressure, some of which may really be disordered, or stable only at another pressure or temperature. The main method is r²SCAN. Every method takes the main one's 0 K lattice. The transport is semiclassical, and the scattering isn't calculated: all states are assumed to have equal paths. It's a mean over three axes at right angles, and has no lab check."], "members": [{"member": "LiPd2Sn (Fm-3m)", "note": "Its lattice has imaginary harmonic phonons at 295 K in PBEsol, of up to 0.58i meV. Whether the real crystal keeps this structure wasn't calculated. In PBEsol the program warned that its phonons hadn't converged with their meshes.", "r²SCAN": 0.79, "PBEsol": 0.77, "LAK": 0.76, "HSE06": 0.73, "r²SCAN with spin–orbit coupling": 0.75}, {"member": "ScPd2Sn (Fm-3m)", "r²SCAN": 1.1, "PBEsol": 1.2, "LAK": 0.97, "HSE06": 0.98, "r²SCAN with spin–orbit coupling": 0.97}, {"member": "YPd2Sn (Fm-3m)", "note": "Its lattice has imaginary harmonic phonons at 295 K in r²SCAN and PBEsol, of up to 1.7i meV. Whether the real crystal keeps this structure wasn't calculated. In r²SCAN the program warned that its phonons hadn't converged with their meshes.", "r²SCAN": 1.4, "PBEsol": 1.6, "LAK": 1.2, "HSE06": 1.3, "r²SCAN with spin–orbit coupling": 1.3}, {"member": "LuPd2Sn (Fm-3m)", "r²SCAN": 1.2, "PBEsol": 1.3, "LAK": 1.1, "HSE06": 1.2, "r²SCAN with spin–orbit coupling": 1.1}], "agreement": {"margin": 0.01, "all methods": {"on_each_member's_sign": {"agree": 4, "disagree": 0}, "on_each_pair's_order": {"agree": 6, "disagree": 0}}, "PBEsol against r²SCAN": {"on_each_member's_sign": {"agree": 4, "disagree": 0}, "on_each_pair's_order": {"agree": 6, "disagree": 0}, "mean_difference": 0.095, "mean_absolute_difference_as_percent_of_the_mean_size": 9.4, "mean_absolute_difference_in_changes_between_members_as_percent_of_their_mean_size": 34.2}, "LAK against r²SCAN": {"on_each_member's_sign": {"agree": 4, "disagree": 0}, "on_each_pair's_order": {"agree": 6, "disagree": 0}, "mean_difference": -0.115, "mean_absolute_difference_as_percent_of_the_mean_size": 10.2, "mean_absolute_difference_in_changes_between_members_as_percent_of_their_mean_size": 28.0}, "HSE06 against r²SCAN": {"on_each_member's_sign": {"agree": 4, "disagree": 0}, "on_each_pair's_order": {"agree": 6, "disagree": 0}, "mean_difference": -0.07, "mean_absolute_difference_as_percent_of_the_mean_size": 6.2, "mean_absolute_difference_in_changes_between_members_as_percent_of_their_mean_size": 20.7}, "r²SCAN with spin–orbit coupling against r²SCAN": {"on_each_member's_sign": {"agree": 4, "disagree": 0}, "on_each_pair's_order": {"agree": 6, "disagree": 0}, "mean_difference": -0.0925, "mean_absolute_difference_as_percent_of_the_mean_size": 8.2, "mean_absolute_difference_in_changes_between_members_as_percent_of_their_mean_size": 14.0}}}]}